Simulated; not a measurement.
{"material": "amorphous Pr₀.₇Al₀.₃O₁.₅ on GaN", "family": "amorphous insulators on GaN and silicon carbide", "design": {"channel": "GaN", "host": "Pr", "guest": "Al", "share": 0.3, "nitrogen": 0}, "what": "one periodic stack of amorphous Pr₀.₇Al₀.₃O₁.₅ and GaN(0001), with two interfaces", "formula": "Al12Ga120Pr28H18N120O69", "method": "Quenched from the melt with the learned potential PET-MAD, and partly relaxed in r²SCAN (our DFT code) with the channel's inner planes held. The barriers use this stack's line-up, HSE06 edges for the channel, and dielectric-dependent PBE0 edges for the vibrating glass. The channel is two mirrored halves, whose backs are capped with hydrogen and face each other across a gap.", "check_against_measurements": {"summary": "Barriers for holes were compared with 18 photoemission values from three groups, mostly of simple oxides on GaN. A change of insulator within one group's values was 0.63 eV off, against 1.03 eV for predicting no change, but among the metal oxides alone it was hardly better than predicting no change. Barriers for electrons failed the same check (1.6 eV off, no better than no change), and oxynitrides, the interface's own dipole and the other properties are unchecked.", "properties": {"barrier for holes": {"bar": "missed, with an error in a change of 0.63 eV, where 0.5 was allowed and predicting no change gives 1.03", "least_change_taken_as_resolved": "0.65 eV"}}, "failed": {"barrier for electrons": "an error in a change of 1.63 eV, against a bar of 0.50 and 1.60 for predicting no change"}}, "known_limit": "Against 12 measured cases on GaN and SiC, ten of this method's conduction edges were within about 0.8 eV, as often high as low. MgO's was about 3 eV too low, and that of an oxide of Al and Ti 1.5 eV too high. So a change in the barrier for electrons between insulators was no better than predicting none. Where our DFT code holds a lanthanide's 4f shell in the core, it uses pslibrary's PAW files with an added f projector. That projector was set by agreement with VASP, so a repeat in VASP isn't wholly independent.", "caveats": ["The learned potential treated Pr as La. DFT has Pr with its 4f shell in the core, so the edges leave out any 4f levels.", "By our own rule, a cell is partly crystallised if its cations' strongest Bragg peak is over half a perfect crystal's. Glassy ones have 0.15 to 0.4 of it, and some lie between.", "The hybrid's gaps of these glasses can miss those of real films by about 2 eV either way. Silica's is 9.9 eV against a measured 8.9 (Afanas'ev and Stesmans, 2000), and MgO's barriers on GaN are 2.3 eV for holes and 0.1 for electrons, against a measured 1.2 and 2.8 (Supardan and colleagues, 2019)."], "quench_ps": 13.8, "partly_crystallised": false, "strongest_bragg_peak_of_the_cations": 0.352, "barriers_ev": {"electrons": 1.451, "holes": 0.74}, "r2scan_gap_at_one_k_point_ev": 2.39, "largest_force_left_ev_angstrom": 0.43, "structure_from_learned_potential": {"lattice_angstrom": [[9.567, 5.524, 0.0], [-9.567, 5.524, 0.0], [0.0, 0.0, 46.803]], "sites_fractional": [["Ga", 0.0039, 0.503, 0.6002], ["Ga", 0.1669, 0.833, 0.6005], ["Ga", 0.0075, 0.0075, 0.5983], ["Ga", 0.1683, 0.3386, 0.5994], ["Ga", 0.3423, 0.6745, 0.6011], ["Ga", 0.3324, 0.1695, 0.6031], ["Ga", 0.5001, 0.4989, 0.5896], ["Ga", 0.6751, 0.8401, 0.5997], ["Ga", 0.4995, 0.0104, 0.6011], ["Ga", 0.6779, 0.3381, 0.5994], ["Ga", 0.8364, 0.6691, 0.5978], ["Ga", 0.8318, 0.165, 0.5984], ["N", 0.1724, 0.6671, 0.5866], ["N", 0.3308, 0.0039, 0.5867], ["N", 0.1727, 0.174, 0.5858], ["N", 0.3362, 0.5057, 0.5848], ["N", 0.5077, 0.8432, 0.5874], ["N", 0.5045, 0.3326, 0.5867], ["N", 0.6672, 0.6697, 0.5851], ["N", 0.8378, 0.0022, 0.5851], ["N", 0.667, 0.1692, 0.5849], ["N", 0.8398, 0.5056, 0.5852], ["N", 0.0022, 0.8366, 0.5853], ["N", 0.9997, 0.3347, 0.5858], ["Ga", 0.1672, 0.6666, 0.5446], ["Ga", 0.3328, 0.0003, 0.5449], ["Ga", 0.168, 0.1677, 0.5443], ["Ga", 0.3308, 0.5009, 0.5428], ["Ga", 0.5009, 0.8352, 0.5449], ["Ga", 0.5001, 0.3294, 0.5435], ["Ga", 0.669, 0.6696, 0.5426], ["Ga", 0.8342, 0.0007, 0.5436], ["Ga", 0.6663, 0.1661, 0.5438], ["Ga", 0.8346, 0.5004, 0.5437], ["Ga", 0.0014, 0.8343, 0.5439], ["Ga", 0.9996, 0.3335, 0.5442], ["N", 0.0, 0.5, 0.5303], ["N", 0.1667, 0.8333, 0.5303], ["N", 0.0, 0.0, 0.5303], ["N", 0.1667, 0.3333, 0.5303], ["N", 0.3333, 0.6667, 0.5303], ["N", 0.3333, 0.1667, 0.5303], ["N", 0.5, 0.5, 0.5303], ["N", 0.6667, 0.8333, 0.5303], ["N", 0.5, 0.0, 0.5303], ["N", 0.6667, 0.3333, 0.5303], ["N", 0.8333, 0.6667, 0.5303], ["N", 0.8333, 0.1667, 0.5303], ["Ga", 0.0, 0.5, 0.4885], ["Ga", 0.1667, 0.8333, 0.4885], ["Ga", 0.0, 0.0, 0.4885], ["Ga", 0.1667, 0.3333, 0.4885], ["Ga", 0.3333, 0.6667, 0.4885], ["Ga", 0.3333, 0.1667, 0.4885], ["Ga", 0.5, 0.5, 0.4885], ["Ga", 0.6667, 0.8333, 0.4885], ["Ga", 0.5, 0.0, 0.4885], ["Ga", 0.6667, 0.3333, 0.4885], ["Ga", 0.8333, 0.6667, 0.4885], ["Ga", 0.8333, 0.1667, 0.4885], ["N", 0.1667, 0.6667, 0.4748], ["N", 0.3333, 1.0, 0.4748], ["N", 0.1667, 0.1667, 0.4748], ["N", 0.3333, 0.5, 0.4748], ["N", 0.5, 0.8333, 0.4748], ["N", 0.5, 0.3333, 0.4748], ["N", 0.6667, 0.6667, 0.4748], ["N", 0.8333, 1.0, 0.4748], ["N", 0.6667, 0.1667, 0.4748], ["N", 0.8333, 0.5, 0.4748], ["N", 0.0, 0.8333, 0.4748], ["N", 1.0, 0.3333, 0.4748], ["Ga", 0.1667, 0.6667, 0.433], ["Ga", 0.3333, 1.0, 0.433], ["Ga", 0.1667, 0.1667, 0.433], ["Ga", 0.3333, 0.5, 0.433], ["Ga", 0.5, 0.8333, 0.433], ["Ga", 0.5, 0.3333, 0.433], ["Ga", 0.6667, 0.6667, 0.433], ["Ga", 0.8333, 1.0, 0.433], ["Ga", 0.6667, 0.1667, 0.433], ["Ga", 0.8333, 0.5, 0.433], ["Ga", 0.0, 0.8333, 0.433], ["Ga", 1.0, 0.3333, 0.433], ["N", 0.0, 0.5, 0.4193], ["N", 0.1667, 0.8333, 0.4193], ["N", 0.0, 0.0, 0.4193], ["N", 0.1667, 0.3333, 0.4193], ["N", 0.3333, 0.6667, 0.4193], ["N", 0.3333, 0.1667, 0.4193], ["N", 0.5, 0.5, 0.4193], ["N", 0.6667, 0.8333, 0.4193], ["N", 0.5, 0.0, 0.4193], ["N", 0.6667, 0.3333, 0.4193], ["N", 0.8333, 0.6667, 0.4193], ["N", 0.8333, 0.1667, 0.4193], ["Ga", 0.0, 0.5, 0.3775], ["Ga", 0.1667, 0.8333, 0.3775], ["Ga", 0.0, 0.0, 0.3775], ["Ga", 0.1667, 0.3333, 0.3775], ["Ga", 0.3333, 0.6667, 0.3775], ["Ga", 0.3333, 0.1667, 0.3775], ["Ga", 0.5, 0.5, 0.3775], ["Ga", 0.6667, 0.8333, 0.3775], ["Ga", 0.5, 0.0, 0.3775], ["Ga", 0.6667, 0.3333, 0.3775], ["Ga", 0.8333, 0.6667, 0.3775], ["Ga", 0.8333, 0.1667, 0.3775], ["N", 0.1667, 0.6667, 0.3638], ["N", 0.3333, 1.0, 0.3638], ["N", 0.1667, 0.1667, 0.3638], ["N", 0.3333, 0.5, 0.3638], ["N", 0.5, 0.8333, 0.3638], ["N", 0.5, 0.3333, 0.3638], ["N", 0.6667, 0.6667, 0.3638], ["N", 0.8333, 1.0, 0.3638], ["N", 0.6667, 0.1667, 0.3638], ["N", 0.8333, 0.5, 0.3638], ["N", 0.0, 0.8333, 0.3638], ["N", 1.0, 0.3333, 0.3638], ["H", 0.3333, 1.0, 0.342], ["H", 0.1667, 0.1667, 0.342], ["H", 0.3333, 0.5, 0.342], ["H", 0.5, 0.8333, 0.342], ["H", 0.6667, 0.6667, 0.342], ["H", 0.6667, 0.1667, 0.342], ["H", 0.8333, 0.5, 0.342], ["H", 0.0, 0.8333, 0.342], ["H", 1.0, 0.3333, 0.342], ["Ga", 0.0016, 0.4976, 0.0003], ["Ga", 0.1711, 0.8315, 0.9991], ["Ga", 0.9955, 0.9978, 0.9978], ["Ga", 0.1619, 0.3257, 0.0022], ["Ga", 0.3289, 0.662, 0.9999], ["Ga", 0.3281, 0.1624, 0.9986], ["Ga", 0.4941, 0.493, 0.0016], ["Ga", 0.6571, 0.8237, 0.9984], ["Ga", 0.4973, 0.9975, 0.9987], ["Ga", 0.664, 0.3295, 0.0017], ["Ga", 0.8328, 0.6618, 1.0], ["Ga", 0.8311, 0.1649, 0.0114], ["N", 0.1647, 0.6627, 0.0141], ["N", 0.334, 0.0001, 0.0134], ["N", 0.1615, 0.159, 0.0139], ["N", 0.3292, 0.4959, 0.0149], ["N", 0.4959, 0.8298, 0.013], ["N", 0.4964, 0.3276, 0.0138], ["N", 0.6652, 0.6627, 0.0129], ["N", 0.8256, 0.9926, 0.0136], ["N", 0.6625, 0.1632, 0.0151], ["N", 0.8327, 0.4966, 0.0142], ["N", 0.9993, 0.8317, 0.0117], ["N", 0.9988, 0.3318, 0.0155], ["Ga", 0.1671, 0.6669, 0.0555], ["Ga", 0.3333, 0.0002, 0.055], ["Ga", 0.1665, 0.1651, 0.0554], ["Ga", 0.3333, 0.5004, 0.056], ["Ga", 0.4994, 0.833, 0.0549], ["Ga", 0.4986, 0.3321, 0.0556], ["Ga", 0.6667, 0.6662, 0.0552], ["Ga", 0.8327, 0.9955, 0.0564], ["Ga", 0.6629, 0.1659, 0.0571], ["Ga", 0.8337, 0.5001, 0.0557], ["Ga", 0.0007, 0.8333, 0.0545], ["Ga", 0.0029, 0.3364, 0.0574], ["N", 0.0, 0.5, 0.0692], ["N", 0.1667, 0.8333, 0.0692], ["N", 0.0, 0.0, 0.0692], ["N", 0.1667, 0.3333, 0.0692], ["N", 0.3333, 0.6667, 0.0692], ["N", 0.3333, 0.1667, 0.0692], ["N", 0.5, 0.5, 0.0692], ["N", 0.6667, 0.8333, 0.0692], ["N", 0.5, 0.0, 0.0692], ["N", 0.6667, 0.3333, 0.0692], ["N", 0.8333, 0.6667, 0.0692], ["N", 0.8333, 0.1667, 0.0692], ["Ga", 0.0, 0.5, 0.111], ["Ga", 0.1667, 0.8333, 0.111], ["Ga", 0.0, 0.0, 0.111], ["Ga", 0.1667, 0.3333, 0.111], ["Ga", 0.3333, 0.6667, 0.111], ["Ga", 0.3333, 0.1667, 0.111], ["Ga", 0.5, 0.5, 0.111], ["Ga", 0.6667, 0.8333, 0.111], ["Ga", 0.5, 0.0, 0.111], ["Ga", 0.6667, 0.3333, 0.111], ["Ga", 0.8333, 0.6667, 0.111], ["Ga", 0.8333, 0.1667, 0.111], ["N", 0.1667, 0.6667, 0.1247], ["N", 0.3333, 1.0, 0.1247], ["N", 0.1667, 0.1667, 0.1247], ["N", 0.3333, 0.5, 0.1247], ["N", 0.5, 0.8333, 0.1247], ["N", 0.5, 0.3333, 0.1247], ["N", 0.6667, 0.6667, 0.1247], ["N", 0.8333, 1.0, 0.1247], ["N", 0.6667, 0.1667, 0.1247], ["N", 0.8333, 0.5, 0.1247], ["N", 0.0, 0.8333, 0.1247], ["N", 1.0, 0.3333, 0.1247], ["Ga", 0.1667, 0.6667, 0.1665], ["Ga", 0.3333, 1.0, 0.1665], ["Ga", 0.1667, 0.1667, 0.1665], ["Ga", 0.3333, 0.5, 0.1665], ["Ga", 0.5, 0.8333, 0.1665], ["Ga", 0.5, 0.3333, 0.1665], ["Ga", 0.6667, 0.6667, 0.1665], ["Ga", 0.8333, 1.0, 0.1665], ["Ga", 0.6667, 0.1667, 0.1665], ["Ga", 0.8333, 0.5, 0.1665], ["Ga", 0.0, 0.8333, 0.1665], ["Ga", 1.0, 0.3333, 0.1665], ["N", 0.0, 0.5, 0.1801], ["N", 0.1667, 0.8333, 0.1801], ["N", 0.0, 0.0, 0.1801], ["N", 0.1667, 0.3333, 0.1801], ["N", 0.3333, 0.6667, 0.1801], ["N", 0.3333, 0.1667, 0.1801], ["N", 0.5, 0.5, 0.1801], ["N", 0.6667, 0.8333, 0.1801], ["N", 0.5, 0.0, 0.1801], ["N", 0.6667, 0.3333, 0.1801], ["N", 0.8333, 0.6667, 0.1801], ["N", 0.8333, 0.1667, 0.1801], ["Ga", 0.0, 0.5, 0.222], ["Ga", 0.1667, 0.8333, 0.222], ["Ga", 0.0, 0.0, 0.222], ["Ga", 0.1667, 0.3333, 0.222], ["Ga", 0.3333, 0.6667, 0.222], ["Ga", 0.3333, 0.1667, 0.222], ["Ga", 0.5, 0.5, 0.222], ["Ga", 0.6667, 0.8333, 0.222], ["Ga", 0.5, 0.0, 0.222], ["Ga", 0.6667, 0.3333, 0.222], ["Ga", 0.8333, 0.6667, 0.222], ["Ga", 0.8333, 0.1667, 0.222], ["N", 0.1667, 0.6667, 0.2356], ["N", 0.3333, 1.0, 0.2356], ["N", 0.1667, 0.1667, 0.2356], ["N", 0.3333, 0.5, 0.2356], ["N", 0.5, 0.8333, 0.2356], ["N", 0.5, 0.3333, 0.2356], ["N", 0.6667, 0.6667, 0.2356], ["N", 0.8333, 1.0, 0.2356], ["N", 0.6667, 0.1667, 0.2356], ["N", 0.8333, 0.5, 0.2356], ["N", 0.0, 0.8333, 0.2356], ["N", 1.0, 0.3333, 0.2356], ["H", 0.3333, 1.0, 0.2574], ["H", 0.1667, 0.1667, 0.2574], ["H", 0.3333, 0.5, 0.2574], ["H", 0.5, 0.8333, 0.2574], ["H", 0.6667, 0.6667, 0.2574], ["H", 0.6667, 0.1667, 0.2574], ["H", 0.8333, 0.5, 0.2574], ["H", 0.0, 0.8333, 0.2574], ["H", 1.0, 0.3333, 0.2574], ["Al", 0.3428, 0.6018, 0.7818], ["Pr", 0.19, 0.5452, 0.6712], ["O", 0.6652, 0.3582, 0.8009], ["Pr", 0.5946, 0.7736, 0.8376], ["O", 0.5898, 0.5475, 0.8489], ["Al", 0.8614, 0.2354, 0.707], ["O", 0.0514, 0.9451, 0.9037], ["O", 0.2011, 0.825, 0.9613], ["O", 0.1731, 0.4704, 0.8623], ["Pr", 0.53, 0.6015, 0.661], ["O", 0.8108, 0.9193, 0.8654], ["O", 0.004, 0.8374, 0.8513], ["Pr", 0.642, 0.6304, 0.9306], ["O", 0.3207, 0.1663, 0.9593], ["O", 0.3624, 0.7683, 0.7763], ["O", 0.9886, 0.4818, 0.6403], ["O", 0.9942, 0.2994, 0.6802], ["O", 0.9887, 0.8684, 0.7731], ["O", 0.3835, 0.2879, 0.7774], ["O", 0.1927, 0.6967, 0.8341], ["O", 0.4619, 0.5971, 0.7574], ["Pr", 0.1908, 0.8907, 0.6805], ["O", 0.148, 0.8036, 0.6385], ["O", 0.1587, 0.3334, 0.9634], ["Pr", 0.5481, 0.864, 0.7382], ["O", 0.432, 0.724, 0.8751], ["Pr", 0.4074, 0.8309, 0.9256], ["O", 0.6119, 0.476, 0.6863], ["O", 0.6789, 0.3271, 0.9622], ["O", 0.1877, 0.3672, 0.6373], ["Al", 0.2557, 0.6575, 0.8652], ["Pr", 0.1415, 0.1579, 0.9265], ["Pr", 0.615, 0.9607, 0.667], ["O", 0.0889, 0.6624, 0.6948], ["Pr", 0.0372, 0.4211, 0.9054], ["O", 0.9832, 0.4823, 0.9613], ["Pr", 0.0329, 0.4446, 0.8211], ["O", 0.7266, 0.5984, 0.7557], ["O", 0.3788, 0.679, 0.6396], ["Al", 0.4222, 0.0966, 0.7272], ["O", 0.4933, 0.0385, 0.6397], ["Al", 0.7875, 0.059, 0.7814], ["O", 0.8163, 0.6778, 0.6366], ["Al", 0.0677, 0.3182, 0.7566], ["O", 0.8694, 0.35, 0.861], ["O", 0.6322, 0.0175, 0.9077], ["Al", 0.8036, 0.7716, 0.769], ["O", 0.3294, 0.6388, 0.9606], ["Al", 0.8616, 0.3135, 0.6537], ["O", 0.6591, 0.0964, 0.7701], ["Pr", 0.4897, 0.1913, 0.929], ["O", 0.7116, 0.8407, 0.64], ["Pr", 0.7473, 0.4917, 0.87], ["O", 0.277, 0.1948, 0.8787], ["O", 0.825, 0.6282, 0.9597], ["O", 0.6552, 0.821, 0.9584], ["O", 0.8097, 0.1529, 0.6374], ["Al", 0.829, 0.4719, 0.9496], ["Pr", 0.0541, 0.7614, 0.926], ["Pr", 0.1543, 0.2113, 0.6718], ["Pr", 0.8626, 0.5782, 0.6762], ["O", 0.3279, 0.0002, 0.7571], ["O", 0.3315, 0.4437, 0.6872], ["Al", 0.3115, 0.4775, 0.951], ["Pr", 0.3658, 0.4233, 0.8694], ["O", 0.4497, 0.9934, 0.7023], ["Pr", 0.441, 0.4182, 0.7279], ["O", 0.5334, 0.0209, 0.9604], ["O", 0.9396, 0.8246, 0.6834], ["O", 0.862, 0.4838, 0.9132], ["Pr", 0.1802, 0.1026, 0.7598], ["O", 0.1673, 0.2754, 0.7344], ["O", 0.9711, 0.558, 0.79], ["O", 0.2205, 0.0132, 0.8121], ["O", 0.7598, 0.0182, 0.8185], ["O", 0.4046, 0.5812, 0.8154], ["O", 0.8153, 0.6958, 0.8975], ["O", 0.5696, 0.4179, 0.9033], ["Pr", 0.5592, 0.4979, 0.7973], ["O", 0.2885, 0.4411, 0.9146], ["Pr", 0.7273, 0.1078, 0.864], ["O", 0.7144, 0.3502, 0.6379], ["Pr", 0.7751, 0.0588, 0.9446], ["O", 0.3362, 0.1953, 0.6422], ["O", 0.9429, 0.1863, 0.9108], ["Pr", 0.2627, 0.9911, 0.8624], ["O", 0.2964, 0.131, 0.7087], ["O", 0.4683, 0.484, 0.9624], ["O", 0.5107, 0.0794, 0.8461], ["O", 0.7484, 0.0565, 0.7075], ["Al", 0.8755, 0.8497, 0.651], ["Pr", 0.1618, 0.7861, 0.789], ["O", 0.0103, 0.0073, 0.6379], ["Pr", 0.5311, 0.2365, 0.6703], ["O", 0.5342, 0.7494, 0.6946], ["Pr", 0.492, 0.1284, 0.7973], ["O", 0.7527, 0.7474, 0.8062], ["O", 0.9754, 0.1747, 0.7816], ["O", 0.1778, 0.6795, 0.8971], ["O", 0.9324, 0.3277, 0.7389], ["O", 0.5603, 0.267, 0.733], ["O", 0.754, 0.9021, 0.7623], ["Al", 0.9117, 0.8557, 0.8801], ["O", 0.1695, 0.4626, 0.7787], ["Pr", 0.9601, 0.9598, 0.8192], ["Pr", 0.7832, 0.4132, 0.7577], ["O", 0.9686, 0.0147, 0.9599], ["O", 0.7789, 0.3155, 0.6875], ["O", 0.3357, 0.978, 0.9089]]}, "structure_after_r2scan": {"lattice_angstrom": [[9.567, 5.524, 0.0], [-9.567, 5.524, 0.0], [0.0, 0.0, 46.803]], "sites_fractional": [["Ga", 0.0032, 0.5015, 0.6006], ["Ga", 0.1666, 0.8324, 0.6008], ["Ga", 0.0071, 0.0071, 0.5988], ["Ga", 0.1668, 0.3371, 0.5995], ["Ga", 0.341, 0.6727, 0.6013], ["Ga", 0.3324, 0.1693, 0.6033], ["Ga", 0.4995, 0.4987, 0.59], ["Ga", 0.6735, 0.8392, 0.6002], ["Ga", 0.4997, 0.0106, 0.6013], ["Ga", 0.6776, 0.3374, 0.6001], ["Ga", 0.8358, 0.6689, 0.5975], ["Ga", 0.8307, 0.1641, 0.599], ["N", 0.1714, 0.6662, 0.5867], ["N", 0.3306, 0.0035, 0.5869], ["N", 0.1723, 0.173, 0.5859], ["N", 0.335, 0.5041, 0.5848], ["N", 0.5068, 0.8425, 0.5875], ["N", 0.5047, 0.3328, 0.5868], ["N", 0.6665, 0.6698, 0.585], ["N", 0.8371, 0.0014, 0.5854], ["N", 0.6673, 0.1694, 0.585], ["N", 0.8394, 0.5051, 0.5854], ["N", 0.002, 0.8367, 0.5854], ["N", 0.9981, 0.3335, 0.5858], ["Ga", 0.167, 0.6664, 0.5449], ["Ga", 0.3327, 0.0002, 0.5452], ["Ga", 0.1679, 0.1675, 0.5445], ["Ga", 0.3307, 0.5007, 0.5431], ["Ga", 0.5009, 0.8353, 0.5452], ["Ga", 0.5003, 0.3294, 0.5438], ["Ga", 0.6688, 0.6696, 0.5429], ["Ga", 0.8342, 0.0007, 0.544], ["Ga", 0.6664, 0.1662, 0.5441], ["Ga", 0.8347, 0.5002, 0.544], ["Ga", 0.0016, 0.8345, 0.5441], ["Ga", 0.9992, 0.3333, 0.5444], ["N", 0.0, 0.5, 0.5303], ["N", 0.1667, 0.8333, 0.5303], ["N", 0.0, 0.0, 0.5303], ["N", 0.1667, 0.3333, 0.5303], ["N", 0.3333, 0.6667, 0.5303], ["N", 0.3333, 0.1667, 0.5303], ["N", 0.5, 0.5, 0.5303], ["N", 0.6667, 0.8333, 0.5303], ["N", 0.5, 0.0, 0.5303], ["N", 0.6667, 0.3333, 0.5303], ["N", 0.8333, 0.6667, 0.5303], ["N", 0.8333, 0.1667, 0.5303], ["Ga", 0.0, 0.5, 0.4885], ["Ga", 0.1667, 0.8333, 0.4885], ["Ga", 0.0, 0.0, 0.4885], ["Ga", 0.1667, 0.3333, 0.4885], ["Ga", 0.3333, 0.6667, 0.4885], ["Ga", 0.3333, 0.1667, 0.4885], ["Ga", 0.5, 0.5, 0.4885], ["Ga", 0.6667, 0.8333, 0.4885], ["Ga", 0.5, 0.0, 0.4885], ["Ga", 0.6667, 0.3333, 0.4885], ["Ga", 0.8333, 0.6667, 0.4885], ["Ga", 0.8333, 0.1667, 0.4885], ["N", 0.1667, 0.6667, 0.4748], ["N", 0.3333, 1.0, 0.4748], ["N", 0.1667, 0.1667, 0.4748], ["N", 0.3333, 0.5, 0.4748], ["N", 0.5, 0.8333, 0.4748], ["N", 0.5, 0.3333, 0.4748], ["N", 0.6667, 0.6667, 0.4748], ["N", 0.8333, 1.0, 0.4748], ["N", 0.6667, 0.1667, 0.4748], ["N", 0.8333, 0.5, 0.4748], ["N", 0.0, 0.8333, 0.4748], ["N", 1.0, 0.3333, 0.4748], ["Ga", 0.1667, 0.6667, 0.433], ["Ga", 0.3333, 1.0, 0.433], ["Ga", 0.1667, 0.1667, 0.433], ["Ga", 0.3333, 0.5, 0.433], ["Ga", 0.5, 0.8333, 0.433], ["Ga", 0.5, 0.3333, 0.433], ["Ga", 0.6667, 0.6667, 0.433], ["Ga", 0.8333, 1.0, 0.433], ["Ga", 0.6667, 0.1667, 0.433], ["Ga", 0.8333, 0.5, 0.433], ["Ga", 0.0, 0.8333, 0.433], ["Ga", 1.0, 0.3333, 0.433], ["N", 0.0, 0.5, 0.4193], ["N", 0.1667, 0.8333, 0.4193], ["N", 0.0, 0.0, 0.4193], ["N", 0.1667, 0.3333, 0.4193], ["N", 0.3333, 0.6667, 0.4193], ["N", 0.3333, 0.1667, 0.4193], ["N", 0.5, 0.5, 0.4193], ["N", 0.6667, 0.8333, 0.4193], ["N", 0.5, 0.0, 0.4193], ["N", 0.6667, 0.3333, 0.4193], ["N", 0.8333, 0.6667, 0.4193], ["N", 0.8333, 0.1667, 0.4193], ["Ga", 0.0, 0.5, 0.3775], ["Ga", 0.1667, 0.8333, 0.3775], ["Ga", 0.0, 0.0, 0.3775], ["Ga", 0.1667, 0.3333, 0.3775], ["Ga", 0.3333, 0.6667, 0.3775], ["Ga", 0.3333, 0.1667, 0.3775], ["Ga", 0.5, 0.5, 0.3775], ["Ga", 0.6667, 0.8333, 0.3775], ["Ga", 0.5, 0.0, 0.3775], ["Ga", 0.6667, 0.3333, 0.3775], ["Ga", 0.8333, 0.6667, 0.3775], ["Ga", 0.8333, 0.1667, 0.3775], ["N", 0.1667, 0.6667, 0.3638], ["N", 0.3333, 1.0, 0.3638], ["N", 0.1667, 0.1667, 0.3638], ["N", 0.3333, 0.5, 0.3638], ["N", 0.5, 0.8333, 0.3638], ["N", 0.5, 0.3333, 0.3638], ["N", 0.6667, 0.6667, 0.3638], ["N", 0.8333, 1.0, 0.3638], ["N", 0.6667, 0.1667, 0.3638], ["N", 0.8333, 0.5, 0.3638], ["N", 0.0, 0.8333, 0.3638], ["N", 1.0, 0.3333, 0.3638], ["H", 0.3333, 1.0, 0.342], ["H", 0.1667, 0.1667, 0.342], ["H", 0.3333, 0.5, 0.342], ["H", 0.5, 0.8333, 0.342], ["H", 0.6667, 0.6667, 0.342], ["H", 0.6667, 0.1667, 0.342], ["H", 0.8333, 0.5, 0.342], ["H", 0.0, 0.8333, 0.342], ["H", 1.0, 0.3333, 0.342], ["Ga", 0.004, 0.495, 0.9996], ["Ga", 0.1721, 0.8319, 0.9974], ["Ga", 0.9932, 0.0058, 0.9988], ["Ga", 0.1644, 0.327, 0.0015], ["Ga", 0.3319, 0.665, 0.9993], ["Ga", 0.329, 0.1617, 0.9982], ["Ga", 0.4937, 0.4933, 0.001], ["Ga", 0.6606, 0.8234, 0.9973], ["Ga", 0.5019, 0.9974, 0.998], ["Ga", 0.6666, 0.3325, 0.0009], ["Ga", 0.8388, 0.666, 0.0007], ["Ga", 0.8361, 0.1609, 0.0066], ["N", 0.1657, 0.6634, 0.0134], ["N", 0.3365, 0.9988, 0.0128], ["N", 0.1654, 0.1624, 0.0143], ["N", 0.3311, 0.4988, 0.0147], ["N", 0.4996, 0.8299, 0.0127], ["N", 0.4977, 0.3283, 0.0135], ["N", 0.667, 0.6614, 0.0126], ["N", 0.8215, 0.9877, 0.0153], ["N", 0.6687, 0.166, 0.0134], ["N", 0.8367, 0.4983, 0.0141], ["N", 0.0036, 0.8387, 0.0113], ["N", 0.9999, 0.3295, 0.015], ["Ga", 0.1671, 0.6668, 0.0549], ["Ga", 0.3337, 0.9999, 0.0544], ["Ga", 0.1671, 0.166, 0.0553], ["Ga", 0.3332, 0.5006, 0.0557], ["Ga", 0.5002, 0.833, 0.0545], ["Ga", 0.4988, 0.3322, 0.0552], ["Ga", 0.6667, 0.6663, 0.0548], ["Ga", 0.8316, 0.9963, 0.0564], ["Ga", 0.6652, 0.1662, 0.0557], ["Ga", 0.834, 0.4999, 0.0555], ["Ga", 0.0016, 0.8349, 0.0542], ["Ga", 0.0015, 0.3346, 0.0565], ["N", 0.0, 0.5, 0.0692], ["N", 0.1667, 0.8333, 0.0692], ["N", 0.0, 0.0, 0.0692], ["N", 0.1667, 0.3333, 0.0692], ["N", 0.3333, 0.6667, 0.0692], ["N", 0.3333, 0.1667, 0.0692], ["N", 0.5, 0.5, 0.0692], ["N", 0.6667, 0.8333, 0.0692], ["N", 0.5, 0.0, 0.0692], ["N", 0.6667, 0.3333, 0.0692], ["N", 0.8333, 0.6667, 0.0692], ["N", 0.8333, 0.1667, 0.0692], ["Ga", 0.0, 0.5, 0.111], ["Ga", 0.1667, 0.8333, 0.111], ["Ga", 0.0, 0.0, 0.111], ["Ga", 0.1667, 0.3333, 0.111], ["Ga", 0.3333, 0.6667, 0.111], ["Ga", 0.3333, 0.1667, 0.111], ["Ga", 0.5, 0.5, 0.111], ["Ga", 0.6667, 0.8333, 0.111], ["Ga", 0.5, 0.0, 0.111], ["Ga", 0.6667, 0.3333, 0.111], ["Ga", 0.8333, 0.6667, 0.111], ["Ga", 0.8333, 0.1667, 0.111], ["N", 0.1667, 0.6667, 0.1247], ["N", 0.3333, 1.0, 0.1247], ["N", 0.1667, 0.1667, 0.1247], ["N", 0.3333, 0.5, 0.1247], ["N", 0.5, 0.8333, 0.1247], ["N", 0.5, 0.3333, 0.1247], ["N", 0.6667, 0.6667, 0.1247], ["N", 0.8333, 1.0, 0.1247], ["N", 0.6667, 0.1667, 0.1247], ["N", 0.8333, 0.5, 0.1247], ["N", 0.0, 0.8333, 0.1247], ["N", 1.0, 0.3333, 0.1247], ["Ga", 0.1667, 0.6667, 0.1665], ["Ga", 0.3333, 1.0, 0.1665], ["Ga", 0.1667, 0.1667, 0.1665], ["Ga", 0.3333, 0.5, 0.1665], ["Ga", 0.5, 0.8333, 0.1665], ["Ga", 0.5, 0.3333, 0.1665], ["Ga", 0.6667, 0.6667, 0.1665], ["Ga", 0.8333, 1.0, 0.1665], ["Ga", 0.6667, 0.1667, 0.1665], ["Ga", 0.8333, 0.5, 0.1665], ["Ga", 0.0, 0.8333, 0.1665], ["Ga", 1.0, 0.3333, 0.1665], ["N", 0.0, 0.5, 0.1801], ["N", 0.1667, 0.8333, 0.1801], ["N", 0.0, 0.0, 0.1801], ["N", 0.1667, 0.3333, 0.1801], ["N", 0.3333, 0.6667, 0.1801], ["N", 0.3333, 0.1667, 0.1801], ["N", 0.5, 0.5, 0.1801], ["N", 0.6667, 0.8333, 0.1801], ["N", 0.5, 0.0, 0.1801], ["N", 0.6667, 0.3333, 0.1801], ["N", 0.8333, 0.6667, 0.1801], ["N", 0.8333, 0.1667, 0.1801], ["Ga", 0.0, 0.5, 0.222], ["Ga", 0.1667, 0.8333, 0.222], ["Ga", 0.0, 0.0, 0.222], ["Ga", 0.1667, 0.3333, 0.222], ["Ga", 0.3333, 0.6667, 0.222], ["Ga", 0.3333, 0.1667, 0.222], ["Ga", 0.5, 0.5, 0.222], ["Ga", 0.6667, 0.8333, 0.222], ["Ga", 0.5, 0.0, 0.222], ["Ga", 0.6667, 0.3333, 0.222], ["Ga", 0.8333, 0.6667, 0.222], ["Ga", 0.8333, 0.1667, 0.222], ["N", 0.1667, 0.6667, 0.2356], ["N", 0.3333, 1.0, 0.2356], ["N", 0.1667, 0.1667, 0.2356], ["N", 0.3333, 0.5, 0.2356], ["N", 0.5, 0.8333, 0.2356], ["N", 0.5, 0.3333, 0.2356], ["N", 0.6667, 0.6667, 0.2356], ["N", 0.8333, 1.0, 0.2356], ["N", 0.6667, 0.1667, 0.2356], ["N", 0.8333, 0.5, 0.2356], ["N", 0.0, 0.8333, 0.2356], ["N", 1.0, 0.3333, 0.2356], ["H", 0.3333, 1.0, 0.2574], ["H", 0.1667, 0.1667, 0.2574], ["H", 0.3333, 0.5, 0.2574], ["H", 0.5, 0.8333, 0.2574], ["H", 0.6667, 0.6667, 0.2574], ["H", 0.6667, 0.1667, 0.2574], ["H", 0.8333, 0.5, 0.2574], ["H", 0.0, 0.8333, 0.2574], ["H", 1.0, 0.3333, 0.2574], ["Al", 0.3277, 0.5879, 0.7825], ["Pr", 0.1868, 0.5376, 0.6713], ["O", 0.6698, 0.3611, 0.7977], ["Pr", 0.6035, 0.7572, 0.843], ["O", 0.5623, 0.5171, 0.8467], ["Al", 0.8571, 0.2315, 0.7084], ["O", 0.9668, 0.9327, 0.9177], ["O", 0.1917, 0.8172, 0.9594], ["O", 0.17, 0.4852, 0.86], ["Pr", 0.5296, 0.6034, 0.6628], ["O", 0.7704, 0.9395, 0.8769], ["O", 0.006, 0.8883, 0.8603], ["Pr", 0.6589, 0.6131, 0.9336], ["O", 0.3159, 0.1601, 0.9594], ["O", 0.3347, 0.7439, 0.7718], ["O", 0.9863, 0.4778, 0.6406], ["O", 0.9903, 0.2936, 0.6813], ["O", 0.9823, 0.8634, 0.771], ["O", 0.3839, 0.2801, 0.7757], ["O", 0.1776, 0.7077, 0.833], ["O", 0.4446, 0.5794, 0.7579], ["Pr", 0.1808, 0.8801, 0.6818], ["O", 0.1448, 0.8005, 0.6385], ["O", 0.1729, 0.346, 0.9632], ["Pr", 0.533, 0.8485, 0.7399], ["O", 0.4286, 0.7524, 0.8731], ["Pr", 0.3889, 0.8338, 0.9239], ["O", 0.6108, 0.4732, 0.6864], ["O", 0.6765, 0.3495, 0.961], ["O", 0.1777, 0.3618, 0.6373], ["Al", 0.2517, 0.6718, 0.8632], ["Pr", 0.1396, 0.1704, 0.9285], ["Pr", 0.6092, 0.9566, 0.6679], ["O", 0.0827, 0.6532, 0.6952], ["Pr", 0.0303, 0.4307, 0.9035], ["O", 0.9823, 0.4673, 0.9607], ["Pr", 0.0185, 0.4625, 0.8212], ["O", 0.7116, 0.5918, 0.7545], ["O", 0.3739, 0.6717, 0.6396], ["Al", 0.4115, 0.0889, 0.7256], ["O", 0.496, 0.041, 0.6396], ["Al", 0.7714, 0.0358, 0.7829], ["O", 0.8124, 0.6773, 0.6361], ["Al", 0.0555, 0.3031, 0.7592], ["O", 0.8551, 0.3537, 0.8602], ["O", 0.6043, 0.0581, 0.9056], ["Al", 0.7978, 0.7614, 0.7693], ["O", 0.3373, 0.6539, 0.9597], ["Al", 0.8619, 0.3088, 0.6548], ["O", 0.6387, 0.0671, 0.7717], ["Pr", 0.4929, 0.1812, 0.9296], ["O", 0.7073, 0.8385, 0.6408], ["Pr", 0.723, 0.4777, 0.8703], ["O", 0.2406, 0.1921, 0.8777], ["O", 0.8497, 0.6423, 0.9607], ["O", 0.6655, 0.8063, 0.9574], ["O", 0.8054, 0.149, 0.6379], ["Al", 0.8413, 0.4807, 0.9499], ["Pr", 0.0545, 0.7796, 0.9223], ["Pr", 0.1543, 0.209, 0.6723], ["Pr", 0.8581, 0.5703, 0.6741], ["O", 0.3184, 0.9923, 0.7553], ["O", 0.3269, 0.4377, 0.6869], ["Al", 0.3166, 0.4921, 0.9495], ["Pr", 0.3437, 0.4202, 0.869], ["O", 0.4382, 0.9885, 0.7], ["Pr", 0.435, 0.4089, 0.7278], ["O", 0.5344, 0.0131, 0.9595], ["O", 0.9348, 0.8191, 0.6834], ["O", 0.868, 0.5153, 0.9134], ["Pr", 0.1712, 0.0956, 0.7592], ["O", 0.16, 0.2724, 0.7355], ["O", 0.9703, 0.5689, 0.7851], ["O", 0.2007, 0.0121, 0.8096], ["O", 0.7505, 0.9923, 0.8201], ["O", 0.4069, 0.5931, 0.8156], ["O", 0.765, 0.6935, 0.8891], ["O", 0.5558, 0.3939, 0.9039], ["Pr", 0.5504, 0.4951, 0.7963], ["O", 0.2808, 0.4538, 0.9135], ["Pr", 0.7002, 0.1095, 0.861], ["O", 0.7145, 0.3507, 0.6386], ["Pr", 0.771, 0.0222, 0.9327], ["O", 0.3375, 0.1988, 0.6422], ["O", 0.956, 0.2037, 0.9102], ["Pr", 0.2637, 0.0133, 0.8597], ["O", 0.2867, 0.1265, 0.7076], ["O", 0.4666, 0.489, 0.9618], ["O", 0.4971, 0.0986, 0.8423], ["O", 0.7393, 0.0536, 0.7078], ["Al", 0.873, 0.8479, 0.6513], ["Pr", 0.1598, 0.7892, 0.7864], ["O", 0.0081, 0.0063, 0.6384], ["Pr", 0.5294, 0.2335, 0.671], ["O", 0.5207, 0.7467, 0.6951], ["Pr", 0.4876, 0.1368, 0.7934], ["O", 0.7601, 0.7346, 0.8074], ["O", 0.9625, 0.1469, 0.7816], ["O", 0.1742, 0.6869, 0.8956], ["O", 0.9215, 0.3156, 0.7413], ["O", 0.552, 0.2566, 0.7312], ["O", 0.735, 0.8803, 0.7633], ["Al", 0.8809, 0.8751, 0.885], ["O", 0.1542, 0.4406, 0.7833], ["Pr", 0.958, 0.9537, 0.8179], ["Pr", 0.7825, 0.4225, 0.7552], ["O", 0.9576, 0.07, 0.9655], ["O", 0.7807, 0.3181, 0.6884], ["O", 0.2952, 0.9744, 0.9082]]}, "definitions": "The barrier for holes is the channel's valence edge less the insulator's, and that for electrons is the insulator's conduction edge less the channel's. By our own rule, the glass's valence edge passes over one filled level for every 20 anions, which in oxides usually puts it 0.2 to 0.7 eV under the highest, and with nitrogen can put it further. Its conduction edge passes over up to as many empty levels that are spread over fewer than ten atoms.", "run_times": ["r²SCAN and HSE06 on the channel's crystal in our DFT code (4 atoms): 11 s on 16 vCPUs (Intel Xeon).", "melt, quench and vibrations of the glass with PET-MAD, 6 runs (100 atoms): 1,704 to 2,248 s each on 4 vCPUs (AMD EPYC).", "r²SCAN relaxation of the glass in our DFT code, 6 runs (100 atoms): 174 to 504 s each on 16 vCPUs (AMD EPYC).", "levels of the glass in our DFT code, once with HSE06 and twice with dielectric-dependent PBE0, 6 runs (100 atoms): 369 to 970 s each on 16 vCPUs (AMD EPYC, Intel Xeon).", "melt and quench of the insulator on the channel with PET-MAD, 10 runs (277 atoms): 796 to 1,995 s each on 16 vCPUs (AMD EPYC).", "r²SCAN relaxation of the stack in our DFT code, 10 runs (367 atoms): 469 to 1,145 s each on 16 vCPUs (Intel Xeon)."]}